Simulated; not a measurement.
{"formula": "CuInO2", "space_group": "R-3m", "property": "vacancy", "of": {"defect": "In vacancy", "ends_as": "Cu on In's site, 4.8 Å from a vacancy of Cu", "charge": 0}, "method": {"name": "r²SCAN supercell, relaxed in a fixed cell", "program": "dft", "known_error": "In 25 pure metals the vacancy's energy was 0.3 eV from the measured one on average and up to 1.1 eV off, and five vacancies other than O's in compounds with a gap were 0.2 to 1.1 eV too low; no alloy or metallic compound was checked, and of magnetic compounds only two oxides, whose O vacancies were 0.3 and 0.9 eV too high."}, "notes": ["It is in a supercell of 72 atoms that repeats every 10.1 Å.", "In the compound the chemical potential of In is at most its element's, and wherever it is lower, the vacancy costs less by as much.", "Only the neutral defect was calculated, though in a crystal with a gap a charged one may cost less.", "The remaining notes are on the crystal's structure and ground state.", "r²SCAN binds monovalent Cu in oxides too weakly against divalent Cu and the metal, by about 0.1 eV for each Cu atom in our test against measurement. So it makes Cu₂O unstable against CuO and Cu, though the real one is stable.", "r²SCAN puts Cu's and Ag's filled d levels too high, so such a compound's gap is typically 0.8 to 1.5 eV too narrow, and can close."], "caution": "Some of these results are doubtful; see the notes after them.", "values": {"formation_energy_with_its_atom_put_in_its_element_eV": 4.23, "the_same_with_no_atom_moved_eV": 7.3, "element_as": "tetragonal In (space group I4/mmm)", "change_of_net_moment_muB": null}, "structure": {"cell": {"a": 3.307, "c": 17.318}, "sites": [["Cu", "3a", 0, 0, 0], ["In", "3b", 0, 0, 0.5], ["O", "6c", 0, 0, 0.1056]], "relaxed_in": "r²SCAN", "starting_structure": "a measured one from the Crystallography Open Database"}, "ground_state": {"method": "r²SCAN", "program": "dft", "energy_above_hull_meV_per_atom": 21, "magnetic_order": "none"}, "notes_on_the_results": {"notes": ["Relaxing moves the nearest atoms: 6 O by 0.10 Å inwards on average. One Cu atom moves into the empty site and leaves its own, so the defect is an antisite, 4.8 Å from a vacancy of Cu. The distances that shorten by 0.4 Å or more, to under 3.6 Å, are 1 Cu–O from 4.38 to 2.05 Å, 1 Cu–O from 6.01 to 2.08 Å, 2 Cu–O from 6.41 to 2.09 Å, 2 Cu–O from 3.78 to 2.09 Å, 2 Cu–In from 5.82 to 3.25 Å, 2 Cu–In from 7.47 to 3.25 Å and 4 more, which may include new bonds.", "Its spin is partly on one atom and partly spread over many, and no run began with those parts opposed, so its moment is unsure. The crystal's gap in r²SCAN is 0.68 eV, and the vacancy leaves 3.0 holes in the valence band or near it. Electrons or holes crowd the band of so small a cell, and an estimate of that, 0.08 eV, has been taken off the energy.", "Many real oxides, nitrides and halides trap a hole on one or two anions beside a cation's vacancy, and a functional without exact exchange tends to spread it. So such a vacancy's empty levels may lie much deeper in the gap, and nothing here shows that it is a shallow acceptor.", "A learned potential (PET-OMat) gave DFT its first guess, and found no other low minimum by pushing the atoms around this vacancy. Two further starting structures for DFT had a new bond between two of the vacancy's anions. Those gave no clearly lower form. The potential also relaxed nearby atoms of other elements into the empty site. Only its lowest result was a further starting structure for DFT, with one Cu moved in from 4.8 Å away, though the nearest Cu lies at 3.5 Å. That led to the lowest form. No run began with a new bond between the anions around the site that the Cu left, which might lower the form with the moved Cu. A form with the site still empty could persist behind a barrier, which wasn't calculated. Such a search can miss a still lower form. Also relaxed: the same site from its first guess, 0.67 eV higher (its largest move is O's 0.31 Å)."]}, "run_times": {"this_property": ["The learned potential PET-OMat, relaxations of a supercell with a vacancy (71 atoms, 1 defect position): 36 s on 16 vCPUs (Intel Xeon).", "r²SCAN relaxation in a fixed cell, 11 runs (12 k-points): from 41 s (71 atoms, 5 steps) to 5.5 min (71 atoms, 7 steps) on 16 vCPUs, summing to 20 min.", "r²SCAN single point, 11 runs (71 atoms): from 26 s (12 k-points) to 4.3 min (48 k-points, spin-polarised) on 16 vCPUs, summing to 14 min.", "r²SCAN single point, 7 runs: from 8 s (4 atoms, 216 k-points) to 14 min (71 atoms, 12 k-points, spin-polarised) on 4 vCPUs, summing to 37 min.", "Together these used 12 vCPU-hours.", "Its runs, timed or not, include those on the perfect crystal, but not any shared ones behind its element's energy.", "Besides those, the learned potential PET-OMat, relaxations with an atom of another element moved into the empty site: 8 min on 16 vCPUs (Intel Xeon), for 64 vacancies at once."]}}